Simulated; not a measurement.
{"formula": "LaRuSi", "space_group": "P4/nmm", "property": "surface energy and work function", "of": {"face": "(0 0 1)", "termination": "La, with Si at 1.08 Å beneath it as cut"}, "method": {"name": "r²SCAN on a slab", "program": "dft", "known_error": "In our r²SCAN tests, work functions were 0.2 eV too low on average and up to 0.7 (37 faces of 16 crystals), and five elements' mean surface energies within 21% of measurement; compounds' are untested."}, "notes": ["The surface stress is rough: in our test on one face of a metal, it went from 0.8 to 1.9 N/m with the mesh and the thickness.", "The cut breaks 22.2 La–La (4.03 Å) bonds per nm², besides 11.1 La–Si (3.77 Å) contacts, for the two new faces together.", "The slab is bare and stoichiometric. A learned potential (PET-OMat) chose its cut and starting positions, from which r²SCAN relaxed it. A reconstruction may have been missed, and no other thickness was tried."], "values": {"surface_energy_J_per_m2": 0.42, "work_function_eV": 2.32, "tensile_surface_stress_averaged_over_directions_N_per_m": 0.6, "outer_atoms_move_out_from_slab_middle_A": {"La": -0.09}}, "structure": {"origin_choice": 2, "cell": {"a": 4.246, "c": 7.193}, "sites": [["La", "2c", 0.25, 0.25, 0.3132], ["Ru", "2a", 0.75, 0.25, 0], ["Si", "2c", 0.25, 0.25, 0.8374]], "relaxed_in": "r²SCAN", "starting_structure": "a measured one from the Crystallography Open Database", "slab": {"atoms": 12, "thickness_A": 14.4, "surface_cell": {"a": 4.25, "b": 4.25, "gamma": 90.0}}}, "ground_state": {"method": "r²SCAN", "program": "dft", "energy_above_hull_meV_per_atom": 0, "magnetic_order": "none"}, "run_times": {"this_property": ["The learned potential PET-OMat, first guess at the structure, which DFT may not use (6 atoms): 11 s on 4 vCPUs (AMD EPYC).", "The learned potential PET-OMat, screening and relaxations of candidate slabs (at most 112 atoms, 12 faces): 86 s on 16 vCPUs (Intel Xeon).", "r²SCAN relaxation in a fixed cell (12 atoms, 81 k-points, cell with vacuum, 4 steps): 26 s on 4 vCPUs (Intel Xeon 6975P-C).", "r²SCAN single point, 2 runs: 16 s (6 atoms, 1,690 k-points) and 19 s (12 atoms, 169 k-points, cell with vacuum) on 4 vCPUs (AMD EPYC 9R45).", "Together these used 28 vCPU-minutes."]}}